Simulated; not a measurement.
{"formula": "Al2SiO5", "space_group": "Pnnm", "property": "point defect", "of": {"defect": "interstitial Si"}, "method": {"name": "HSE06 supercell at one k-point, with the atoms held where r²SCAN left them after a search in PBEsol, and corrected for its size", "program": "VASP 6.6.1, with our DFT code for the band gap and the permittivities, and pydefect 0.10.1 for the correction", "known_error": "This sort of defect wasn't checked systematically, but donors' levels deeper than 0.1 eV were 0.3 eV from measured ones on average, and anion vacancies' 0.5 eV."}, "notes": ["Charges from +4 to −4 were calculated, in a supercell of 64 atoms whose images lie 9.6 Å apart. There, at one mean-value k-point, away from Γ, VASP relaxed 31 defect structures with PBEsol, and then, with r²SCAN, the best at each charge that the defect held. A relaxation stops, often at its first step in the second functional, once it is predicted to gain under 4 meV more in the first or 8 meV in the second, and that gain is counted. One that runs out of steps may have up to 50 meV left. The size correction (after Kumagai and Oba) uses a static permittivity of 5.4 to 8.6 by axis.", "Each charge's spin was chosen at a k-point that splits degenerate levels, and in PBEsol unless another came close there, so a higher one may be the true one. Only its likeliest places were calculated, so a lower one may have been missed. Only the nearest neighbours are listed, so longer bonds may be left out.", "The remaining notes are on the crystal's structure and ground state.", "The gap in r²SCAN is typically 20 to 30% too narrow, by our tests."], "caution": "Some of these results are doubtful; see the notes after them.", "structure": {"cell": {"a": 7.791, "b": 7.897, "c": 5.558}, "sites": [["Al", "4e", 0, 0, 0.2418], ["Al", "4g", 0.1297, 0.3612, 0], ["Si", "4g", 0.2462, 0.7484, 0], ["O", "4g", 0.0773, 0.1371, 0], ["O", "4g", 0.1029, 0.5999, 0], ["O", "4g", 0.4247, 0.6376, 0], ["O", "8h", 0.2298, 0.8666, 0.2396]], "relaxed_in": "r²SCAN", "starting_structure": "a measured one from the Crystallography Open Database"}, "values": {"host_band_gap_eV": 6.83, "stable_charges": [4, 2, 1, 0, -1, -2, -3], "transition_levels": [{"charges": "+4/+2", "above_valence_band_eV": 1.6, "below_conduction_band_eV": 5.22}, {"charges": "+2/+1", "above_valence_band_eV": 4.71, "below_conduction_band_eV": 2.12}, {"charges": "+1/0", "above_valence_band_eV": 4.81, "below_conduction_band_eV": 2.02}, {"charges": "0/-1", "above_valence_band_eV": 5.28, "below_conduction_band_eV": 1.55}, {"charges": "-1/-2", "above_valence_band_eV": 5.76, "below_conduction_band_eV": 1.07}, {"charges": "-2/-3", "above_valence_band_eV": 6.71, "below_conduction_band_eV": 0.12}]}, "ground_state": {"method": "r²SCAN", "program": "our DFT code", "energy_above_hull_meV_per_atom": 0, "magnetic_order": "none"}, "notes_on_the_results": {"notes": ["VASP then ran HSE06 on eight of the defect's structures and on the perfect cell, with the atoms held. Those are the states that were stable in r²SCAN or might become so, and the hybrid hasn't tested any other charge. The valence-band top is the perfect cell's highest level, moved by r²SCAN's step from its k-point to the true top, and the gap of 6.8 eV is HSE06's by our DFT code.", "As the Fermi level rises through the gap, the defect's charge goes from +4 to +2, then +1, then 0, then −1, then −2, then −3. (+4/+2) lies 1.60 eV above the valence-band top and 5.22 eV below the conduction-band bottom. It takes more than one electron at once (negative U), and there the charge +3 lies 0.90 eV higher. (+2/+1) lies 4.71 eV above the valence-band top and 2.12 eV below the conduction-band bottom. (+1/0) lies 4.81 eV above the valence-band top and 2.02 eV below the conduction-band bottom. (0/−1) lies 5.28 eV above the valence-band top and 1.55 eV below the conduction-band bottom. (−1/−2) lies 5.76 eV above the valence-band top and 1.07 eV below the conduction-band bottom. (−2/−3) lies 6.71 eV above the valence-band top and 0.12 eV below the conduction-band bottom.", "Counting from the valence-band top, the study from r²SCAN's energies, in the same gap, has (+4/+2) at 1.52 eV; (+2/+1) at 4.66 eV; (+1/0) at 4.87 eV; (0/−1) at 5.19 eV; (−1/−2) at 5.70 eV; (−2/−3) at 6.74 eV.", "At a charge of +2, it has 3 O at 1.79 to 1.94 Å. At a charge of +1, with one unpaired electron and 62% of the atoms' spin on one Si, it has 2 O at 1.92 Å. At a charge of 0, it has 2 O at 1.96 Å, and one O atom has moved 0.8 Å away from it. At a charge of +4, it has 5 O at 1.64 to 1.80 Å, and one Si atom has moved 0.9 Å away from it. At a charge of −1, with one unpaired electron and 67% of the atoms' spin on one Si, it has 2 Si at 2.65 to 2.73 Å, 10 O at 2.87 to 3.09 Å and 4 Al at 3.14 Å.", "That near the conduction-band bottom, and at so high a charge, (−2/−3) may not lie in the gap at all, given the error of the correction for the cell's size.", "The charge +1 is stable by only 0.05 eV, which is within this method's error, so it may not be stable at all. HSE06 often makes so wide a gap too narrow, by a few tenths of an eV or, in the widest, by over 2 eV, so levels may lie further from one edge or both than is given, and one just inside the true gap may be missed.", "Another form of this crystal is 2 meV per atom lower, so this one may be unstable to a distortion that this supercell can't hold."]}, "run_times": {"this_property": ["Our DFT code, r²SCAN single point (32 atoms, 24 k-points): 11 s on 4 vCPUs (AMD EPYC).", "Our DFT code, HSE06 single point (32 atoms, 16 k-points): 43 s on 16 vCPUs (AMD EPYC).", "Our DFT code, r²SCAN single point with band energies (32 atoms, 54 k-points, bands at 4 k-points): 16 s on 4 vCPUs (AMD EPYC).", "Our DFT code, r²SCAN DFPT Γ-point phonons, permittivity and Born charges with their ground state (32 atoms, 24 k-points, further k-points of its own for the field's response): 50 s on 16 vCPUs (AMD EPYC).", "pydefect, finite-size charge corrections, 41 runs: 2 to 3 s each on 4 vCPUs (AMD EPYC), summing to 99 s.", "Its runs, timed or not, include those on the perfect crystal, and the semilocal search for the defect's structures."]}}